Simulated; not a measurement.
{"formula": "LaRh2P", "space_group": "Cmcm", "property": "plasma frequency and Fermi velocity", "method": {"name": "r²SCAN", "program": "The DFT code and BoltzTraP2 26.3.1", "known_error": "In our tests on 28 metals, its plasma frequencies missed the measured ones by 13% in the median and were mostly too high, most of all in the magnets Fe and FeSn, at 1.7 and 2.6 times the measured."}, "notes": ["BoltzTraP2 interpolated the bands from 624 irreducible k-points. The sums over the Fermi surface are at 300 K, without spin–orbit coupling. The plasma frequency is Drude's, unscreened. All electrons are taken to have one mean free path λ, which isn't calculated. Correlations that make electrons heavier are left out."], "values": {"plasma_frequency_eV": 3.26, "rms_fermi_velocity_1e5_m_per_s": 4.0, "resistivity_times_mean_free_path_1e-16_ohm_m2": 19.7, "lowest_plasma_frequency_eV": 2.75, "highest_plasma_frequency_eV": 3.83, "resistivity_times_mean_free_path_along_best_axis_1e-16_ohm_m2": 14.7, "resistivity_times_mean_free_path_along_worst_axis_1e-16_ohm_m2": 26.1}, "structure": {"cell": {"a": 4.014, "b": 18.321, "c": 3.981}, "sites": [["La", "4c", 0, 0.0995, 0.25], ["Rh", "4c", 0, 0.4484, 0.25], ["Rh", "4c", 0, 0.7505, 0.25], ["P", "4c", 0, 0.3222, 0.25]], "relaxed_in": "r²SCAN", "starting_structure": "a calculated one from the Open Quantum Materials Database"}, "ground_state": {"method": "r²SCAN", "program": "dft", "energy_above_hull_meV_per_atom": 0, "magnetic_order": "none"}, "notes_on_the_results": {"notes": ["The plasma frequency is 3.83 eV along c, 3.11 along b and 2.75 along a, with a root mean square of 3.26. On their own k-mesh, these sums have 0.47 states per eV and atom at the Fermi level.", "The resistivity times λ is 14.7 × 10⁻¹⁶ Ω m² along c, 21.7 along b and 26.1 along a, with a harmonic mean of 19.7."]}, "run_times": {"this_property": ["r²SCAN single point with band energies (8 atoms, 360 k-points, bands at 102 k-points): 22 s on 4 vCPUs (AMD EPYC).", "r²SCAN single point with band energies, 4 runs (8 atoms, 360 k-points): from 11 s (bands at 258 k-points) to 18 s (bands at 624 k-points) on 16 vCPUs (AMD EPYC), summing to 55 s.", "BoltzTraP2, band interpolation and Boltzmann transport, 3 runs (8 atoms, 6 bands): from 3 s (102 irreducible k-points) to 7 s (624 irreducible k-points) on 4 vCPUs (AMD EPYC), summing to 14 s.", "Together these used 17 vCPU-minutes."]}}